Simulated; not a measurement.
{"formula": "K3Na2BiF9", "space_group": "P-3m1", "property": "electric field gradients and quadrupole couplings", "method": {"name": "r²SCAN", "program": "dft", "known_error": "In our tests on 74 crystals, none a known magnet or with a U, 83 quadrupole couplings lay typically 10% from the measured ones, but small ones can be far off, and in four salts with nearly degenerate d orbitals Fe's Mössbauer splittings were mostly 1.6 to 3 times too large."}, "notes": ["The gradients are for atoms at rest. Vzz is the tensor's principal value of largest size. A coupling is the size of eQVzz/h, for the isotope's tabulated quadrupole moment Q (Stone, IAEA, INDC(NDS)-0833, 2021, and for Bi arXiv:2503.19488). A site's number counts its element's sites in the structure's order. The gradients are calculated with harder PAW data than usual, which can change the gradients at elements other than Bi by about a tenth.", "Spin–orbit coupling is left out, which can move the gradients at and beside Bi. In our tests it moved some heavy elements' by next to nothing, and Bi's in Bi₂Se₃ by over half.", "The gradients are those of the magnetic state, whose order, uneven filling of the orbitals or slight distortion can give a site a gradient or an asymmetry that the structure's symmetry forbids. Where it makes a site's atoms differ, the largest is given. An NQR line leaves out the hyperfine field of that order, which would split it.", "The remaining notes are on the crystal's structure and ground state.", "r²SCAN can choose the wrong magnetic order, or give one to a crystal that really has none."], "caution": "The crystal's structure or ground state is in some doubt; see the notes after the results.", "values": {"sites": {"K1": {"Vzz_1e21_V_per_m2": 2.09, "asymmetry": 0.0, "isotope": "39K", "quadrupole_coupling_size_MHz": 3.05, "highest_NQR_line_MHz": 1.53}, "K2": {"Vzz_1e21_V_per_m2": -1.0, "asymmetry": 0.0, "isotope": "39K", "quadrupole_coupling_size_MHz": 1.46, "highest_NQR_line_MHz": 0.729}, "Na": {"Vzz_1e21_V_per_m2": -0.031, "asymmetry": 0.0, "isotope": "23Na", "quadrupole_coupling_size_MHz": 0.079, "highest_NQR_line_MHz": 0.04}, "Bi": {"Vzz_1e21_V_per_m2": -6.75, "asymmetry": 0.0, "Vzz_axis": "along c", "isotope": "209Bi", "quadrupole_coupling_size_MHz": 68.9, "highest_NQR_line_MHz": 11.5}, "F1": {"Vzz_1e21_V_per_m2": -1.66, "asymmetry": 0.12}, "F2": {"Vzz_1e21_V_per_m2": 10.8, "asymmetry": 0.05}}}, "structure": {"cell": {"a": 6.105, "c": 7.897}, "sites": [["K", "1a", 0, 0, 0], ["K", "2d", "1/3", "2/3", 0.2368], ["Na", "2d", "1/3", "2/3", 0.8378], ["Bi", "1b", 0, 0, 0.5], ["F", "3e", 0.5, 0, 0], ["F", "6i", 0.1602, 0.8398, 0.6633]], "relaxed_in": "r²SCAN", "starting_structure": "a calculated one from the Alexandria database"}, "ground_state": {"method": "r²SCAN", "program": "dft", "energy_above_hull_meV_per_atom": 83, "magnetic_order": "ferromagnetic", "kind_of_order_is_decided_in_this_method": false}, "notes_on_the_results": {"notes": ["By Löwdin's projections, Bi's p orbital along the axis of Vzz holds 0.46 electrons, and the two across it 0.44 each on average. These counts move charge from anions to cations, so they compare only between sites with like neighbours, and to about 0.03 electron. In our tests an imbalance of under 0.2 electron followed the gradient poorly.", "The remaining notes are on the crystal's structure and ground state.", "The magnetic order is undecided, since a rougher run with opposed spins, which are slight within the atomic spheres, ended near or below parallel spins and wasn't followed up.", "In r²SCAN, a gap as narrow as this crystal's is often half the real one, or less.", "By the formula's charges, its Bi has a partly filled s shell, so in the real crystal those ions may split into two valences, and have no moments. In our tests the lowest forms of BaBiO₃, SrBiO₃ and BiO₂ had two Bi sites and no moments."]}, "run_times": {"this_property": ["r²SCAN single point with electric field gradients (15 atoms, 144 k-points, spin-polarised, 800 eV cutoff): 1.9 min on 4 vCPUs (Intel Xeon).", "r²SCAN single point (15 atoms, 144 k-points, spin-polarised): 71 s on 4 vCPUs (Intel Xeon).", "Together these used 13 vCPU-minutes."]}}